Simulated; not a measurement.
{"formula": "Zn3GaO4", "space_group": "I-42m", "property": "Bader charges", "method": {"name": "r²SCAN, with Bader's analysis of the density", "program": "our DFT code", "known_error": "In our tests on over 100 crystals, our DFT code's and VASP's mean charges of an element differed by 0.01 e in the median, and by about 0.3 e at most, in perchlorates, where our DFT code's match a calculation with all the electrons."}, "notes": ["A Bader charge is not an oxidation state: in a salt it's usually smaller, and in an alloy it also counts how the atoms share the space.", "Our own script averages the atoms' charges, and gives any maximum of the density on a bond between two like atoms of a non-metal or metalloid to those atoms.", "Electrons between the atoms, as in an electride, count as an atom's unless the density has a maximum there."], "structure": {"cell": {"a": 4.597, "c": 9.18}, "sites": [["Zn", "2a", 0, 0, 0], ["Zn", "4d", 0, 0.5, 0.25], ["Ga", "2b", 0, 0, 0.5], ["O", "8i", 0.238, 0.238, 0.3801]], "relaxed_in": "r²SCAN", "starting_structure": "a calculated one from the Alexandria database"}, "values": {"mean_charges_e": {"Zn": 1.17, "Ga": 1.77, "O": -1.32}, "mean_basin_volumes_Å3": {"Zn": 11.5, "Ga": 9.6, "O": 13.2}}, "ground_state": {"method": "r²SCAN", "program": "our DFT code", "energy_above_hull_meV_per_atom": 132, "magnetic_order": "none"}, "run_times": {"this_property": ["Our DFT code, r²SCAN single point with Bader charges (8 atoms, 972 k-points): 21 s on 4 vCPUs (AMD EPYC)."]}}